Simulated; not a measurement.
{"film": "amorphous In–Ga–Zn oxide (In:Ga:Zn = 1:2:1)", "defect": "one added H", "method": "Plane-wave PAW DFT in VASP 6.6.1, with the potentials In_d, Ga_d_GW, Zn, O and H, at 450 eV, in a periodic amorphous cell of about 72 metal atoms, made self-consistent at the one k-point (¼, ¼, ¼). Each run begins with a rough one in PBEsol, which in a charged cell gives a BRMIX warning, as it starts from neutral atoms. Every run is a single point at a structure that r²SCAN relaxed in our DFT code, in a cell that a learned potential had quenched. A defect's structure is a minimum from a search about one site. It needn't be the lowest there, nor its charge the stable one. The cell has one defect for about 100 O, and a uniform background cancels any charge. Its O are matched to the perfect film's by the least movement, which also names any vacant site, and a distance from the defect is from the nearest of that site and its H. r²SCAN and LAK are meta-GGAs, and HSE06 is a screened hybrid. A shift is a core electron's binding energy, as XPS sees it, less its element's mean in the perfect cell. An initial-state shift has no hole, and is that of the depth of r²SCAN's 1s level, for the metals too. A shift with the hole comes from the cost in total energy of taking an electron from one atom's O 1s, In 3d, Ga 2p or Zn 2p shell and out of the cell, while the valence electrons relax, without spin, and the atoms and the other core electrons are held. That cost less the 1s level's depth is set against its mean over eight O, or two atoms of that metal, drawn at random from the perfect cell, and the difference is added to the initial-state shift. A defect's cell is aligned with the perfect one on the levels of the half of the atoms that lie furthest from the defect. The atoms described are any hydroxyl's O, the nearest metal to any H on metal and, where electrons are trapped, the nearby metal or pair of metals whose spheres gain most s electrons in r²SCAN. Beside an H, those must also match the metals that hold the electrons in our DFT code. If that leaves no O or no metal, the most changed one is added, which is that within 4 Å whose 1s level the defect moves most, up or down. In, Ga and Zn count as bonded to O within 2.65, 2.35 and 2.5 Å, and to H within 2.45, 2.2 and 2.25, and H to O within 1.3.", "film's_making": "The film is modelled by 8 cubic, periodic and stoichiometric cells of 171 atoms, with no surface and no hydrogen of their own. A learned potential cooled each from a melt, at 10 K/ps from 1,900 to 700 K, at no pressure. r²SCAN relaxed the cells to zero pressure, though a cube keeps a shear stress of about 1 GPa, and aged them: it put a vacancy (neutral, and +2) or a proton at each O, or a hydride beside each metal atom, relaxed, undid that and relaxed again, and kept any form that was over 0.04 eV lower with no O–O or metal–metal bond. A wider search can still find lower ones. A sputtered or ALD film isn't made so, and its structure may differ.", "known_errors": "An initial-state shift can have the wrong sign beside a defect: in our first 450 or so defects, r²SCAN's hole added 0.4 to 1.0 eV at a hydroxyl, and took 0.3 to 1.0 eV from a metal with trapped electrons, 0.2 ± 0.1 from a hydride's metal and 0.1 ± 0.2 from an O beside a vacancy. Beside a charged defect that was alone, with no free carriers, the shifts would be roughly 0.2 eV higher for each positive charge and lower for each negative one, which can be 100% of them, and that isn't added. The few drawn atoms leave the zero of the shifts with a hole unsure by about 0.04 eV, or 8% of a shift of 0.5 eV. In five defects' cells, a cutoff of 600 eV or four k-points moved r²SCAN's shifts by at most 0.01 eV, or 2% of their mean size. Between gases, such shifts were within about 5% of those of PySCF with all electrons, though each metal had only two or three gases. No larger cell was tried, and no second code has repeated a film.", "lab_check": "Against hydroxyls' measured O 1s shifts in eight crystalline hydroxides and oxyhydroxides, r²SCAN's were 14% (0.16 eV) off on average, mostly too small, which passes our bar of 25%. LAK's and HSE06's were 12% off. In amorphous InGaZnO₄, ZnGa₂O₄ and ZnAl₂O₄, seven separations of O 1s from a metal's line, less the same in that metal's own oxide, were 92% (0.23 eV) off in r²SCAN, which misses that bar, though the sources themselves scatter by 0.1 to 0.3 eV. The shifts of metal–metal bonds in GaSe and InSe had the right sign and were 33% too small, but are too few for a test. No shift at a vacancy or a hydride was checked.", "series": "XPS shifts: added H atoms in amorphous In–Ga–Zn oxide (In:Ga:Zn = 1:2:1)", "cell": {"name": "cell 8, site 91", "atoms_with_no_defect": "In18 Ga36 Zn18 O99", "side_Å": 12.93, "film's_density_g/cm³": 5.66}, "charge": "−1", "hydrogen_is": "H on metal", "atoms_within_4_Å_of_the_defect_or_described_below,_by_their_numbers_in_this_cell,_xyz_in_Å": "H 171: 0.00 0.00 0.00; Ga 51: 1.37 0.25 0.72; O 109: 0.21 -0.05 -2.53; O 79: 0.60 0.38 2.53; O 127: 2.40 -1.14 -0.31; Ga 21: -1.36 -0.97 -2.14; O 100: 2.08 1.87 -0.18; Ga 18: 1.87 -0.70 -2.07; O 74: -2.32 -1.40 1.26; O 91: 0.30 -2.55 1.79; Zn 55: -1.17 -2.90 0.67; O 106: -2.89 -0.37 -1.37; O 153: -1.10 -2.67 -1.42; O 116: -0.20 3.05 1.31; Zn 56: -0.24 -1.26 3.10; Ga 47: -0.07 2.05 2.84; O 89: 3.07 0.49 1.74; Zn 54: 1.00 3.55 -0.15", "about_this_form": ["This form came from a search for H on metal, which usually isn't the lowest at this charge: in r²SCAN a hydroxyl beside a metal–metal bond is often lower."], "atoms": [{"line": "O 1s of atom 79", "is": "the most changed O within 4 Å", "neighbours_(and_how_many_O_each_metal_has)": "Ga at 1.83 Å (4 O), Zn at 1.92 Å (4 O), Ga at 1.97 Å (4 O), Zn at 2.37 Å (5 O)", "from_the_defect_Å": 2.63, "in_the_perfect_film": "Ga at 1.82 Å (4 O), Ga at 1.85 Å (4 O), Zn at 1.96 Å (4 O)", "moved_from_there_Å": 0.48, "initial-state_shift_in_r²SCAN_eV": 0.18, "of_which_the_change_from_the_perfect_film_eV": -0.54, "shift_with_the_hole_eV": {"r²SCAN": 0.25, "LAK": 0.22, "HSE06": 0.25}}, {"line": "Ga 2p of atom 51", "is": "the nearest metal to an H on metal", "neighbours": "O at 1.97, 1.99, 2.00 and 2.00 Å; H at 1.57 Å; nearest metal Ga at 2.99 Å", "from_the_defect_Å": 1.57, "in_the_perfect_film": "O at 1.81, 1.82, 1.89 and 1.90 Å; nearest metal Ga at 2.86 Å", "moved_from_there_Å": 0.24, "initial-state_shift_in_r²SCAN_eV": 0.08, "of_which_the_change_from_the_perfect_film_eV": -0.41, "shift_with_the_hole_eV": {"r²SCAN": -0.06, "LAK": -0.06, "HSE06": -0.08}}], "other_atoms_within_4_Å": {"columns": "the atom (and its neighbours), its distance from the defect in Å, its initial-state shift in r²SCAN, and the change in that from the perfect film, in eV", "rows": ["O 109 (InGa2) 2.54 0.37 -0.08", "O 127 (InGa3, was Ga2) 2.67 0.12 -0.10", "Ga 21 (4 O) 2.72 0.13 0.04", "O 100 (Ga2Zn2) 2.80 0.14 -0.42", "Ga 18 (4 O) 2.88 0.27 0.09", "O 74 (Ga2Zn) 2.99 -0.29 0.10", "O 91 (InZn2) 3.13 -0.17 0.10", "Zn 55 (4 O) 3.19 -0.05 0.03", "O 106 (Ga3) 3.22 -0.07 -0.02", "O 153 (InGa2Zn) 3.22 0.60 0.02", "O 116 (Ga2Zn) 3.32 0.33 0.01", "Zn 56 (4 O) 3.35 -0.12 -0.12", "Ga 47 (4 O) 3.50 -0.01 -0.11", "O 89 (InGa2Zn) 3.57 0.08 -0.50", "Zn 54 (4 O) 3.69 -0.08 -0.09"]}, "initial-state_shifts_in_r²SCAN_of_the_cell's_99_O": {"mean_change_from_the_perfect_film_of_the_10_within_4_Å_eV": -0.14, "greatest_eV": {"here": 0.8, "at_the_same_sites_in_the_perfect_film": 0.93}, "number_over_+0.8_eV": {"here": 1, "at_the_same_sites_in_the_perfect_film": 1}}, "rough_addition_to_the_shifts_beside_the_defect_if_it_were_alone,_with_no_background_or_free_carriers,_as_a_point_charge_in_the_film's_calculated_static_permittivity_eV": -0.21, "mean_seconds_for_one_hole_on_16_vCPUs,_with_the_last_two_starting_from_r²SCAN's_orbitals": {"the start in PBEsol": 302, "r²SCAN": 492, "LAK": 549, "HSE06": 3330}, "run_times": ["r²SCAN ground state, with core levels and field gradients, in VASP, 2 runs (171 to 172 atoms): 720 to 729 s each on 16 vCPUs (AMD EPYC, Intel Xeon).", "single points with a core hole in r²SCAN, then LAK, then HSE06, in VASP, 2 runs (172 atoms): 3,654 to 5,696 s each on 16 vCPUs (AMD EPYC, Intel Xeon).", "LAK ground state, with core levels and field gradients, in VASP (172 atoms): 1,306 s on 16 vCPUs (AMD EPYC).", "HSE06 ground state, with core levels and field gradients, in VASP (172 atoms): 3,152 s on 16 vCPUs (AMD EPYC)."]}